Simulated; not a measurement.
{"formula": "Cs2MnNpO6", "space_group": "I4/mmm", "property": "relaxed structure and formation energy", "method": {"name": "r²SCAN+U (U = 1.7 eV on Mn and 1 eV on Np)", "program": "dft", "known_error": "On 18 oxides and halides of Np and Pu in our tests, each left out of the fit of its elements' energies, it missed measured formation enthalpies by 0.04 eV per atom on average, but, partly against estimated enthalpies, it put some halides 0.05 to 0.27 too low."}, "notes": ["A learned potential took the relaxation's first steps, and DFT finished it. No distortion of lower symmetry was looked for, except any that an order of spins or orbitals brings, so the crystal may be unstable against one.", "The values with spin–orbit coupling rest on a further run, with no atom moved and the spins started along c. All the others leave it out.", "The hull is built from a list of measured and predicted phases of these elements, in the same method. Most of those were relaxed by a learned potential and then loosely by DFT, which in a few left the potential's cell as it was.", "The energies of the metals with a U, and of O₂, F₂ and Cl₂, each have a shift that is fitted to measured formation enthalpies.", "A label such as O1 counts that element's sites, in the structure's order.", "The formation energy is relative to bcc Cs, Mn's fitted energy, Np's fitted energy and O₂'s fitted energy.", "Our list of phases has no other structure of this formula, so none was compared.", "Neptunium has no stable isotope, so this crystal is radioactive.", "Its gap is called direct or indirect in the zone of the magnetic cell, which is twice as large as the crystal's primitive cell and folds its bands.", "The formation energy isn't corrected for spin–orbit coupling.", "In our tests on oxides, the gap in r²SCAN with a U missed measured ones by 0.5 eV on average, and was about as often too wide as too narrow.", "With spin–orbit coupling a gap in r²SCAN+U is usually too narrow, so it needn't be nearer the real one than the gap without.", "r²SCAN+U can choose the wrong magnetic order, or give one to a crystal that really has none."], "caution": "Some of these results are doubtful; see the notes after them.", "values": {"formation_energy_eV_per_atom": -2.242, "energy_above_hull_meV_per_atom": 169, "band_gap_eV": 0.98, "gap_is_direct": true, "least_direct_gap_eV": 0.98, "density_g_per_cm3": 6.21, "volume_Å3_per_atom": 17.48, "magnetic_order": "antiferromagnetic", "kind_of_order_is_decided_in_this_method": true, "net_moment_μB_per_formula_unit": 0.0, "band_gap_with_spin_orbit_eV": 0.78, "dimensions_of_bonding": 3, "is_polar": false, "nearest_neighbours_Å": {"Np–O": 1.86, "Mn–O": 1.89, "Cs–O": 2.96}, "neighbours": {"Cs": "12 O (4 at 2.96 and 8 at 3.38 Å)", "Mn": "4 O at 1.89 Å [MnO₄ square]", "Np": "6 O (2 at 1.86 and 4 at 2.12 Å, the nearest two 180° apart) [NpO₆ octahedron, uneven bonds]", "O1": "1 Np at 1.86 Å and 4 Cs at 2.96 Å", "O2": "1 Mn at 1.89 Å, 1 Np at 2.12 Å and 4 Cs at 3.38 Å"}, "shortest_distances_of_other_pairs_Å": {"Cs–Mn": 3.93, "Cs–Np": 3.93}, "lowest_mixture_of_other_formulas": [{"formula": "Cs2NpO4", "space_group": "I4/mmm", "share_of_atoms": 0.583, "formation_energy_eV_per_atom": -2.649, "structure_is_from": "the Materials Project"}, {"formula": "CsMn6O12", "space_group": "C2/m", "share_of_atoms": 0.317, "formation_energy_eV_per_atom": -1.931, "structure_is_by_analogy": true}, {"formula": "Cs2Np2O7", "space_group": "C2/m", "share_of_atoms": 0.092, "formation_energy_eV_per_atom": -2.774, "structure_is_by_analogy": true}, {"formula": "O2", "share_of_atoms": 0.008}], "energy_above_that_mixture_meV_per_atom": 169}, "structure": {"cell": {"a": 5.669, "c": 10.88}, "sites": [["Cs", "4d", 0, 0.5, 0.25], ["Mn", "2a", 0, 0, 0], ["Np", "2b", 0, 0, 0.5], ["O", "4e", 0, 0, 0.3294], ["O", "8h", 0.2362, 0.2362, 0]], "relaxed_in": "r²SCAN+U (U = 1.7 eV on Mn and 1 eV on Np)", "before_relaxation": {"source": "a calculated one from the Alexandria database", "space_group": "I4/mmm", "cell": {"a": 5.712, "c": 11.221}, "sites": [["Cs", "4d", 0, 0.5, 0.25], ["Mn", "2a", 0, 0, 0], ["Np", "2b", 0, 0, 0.5], ["O", "4e", 0, 0, 0.3306], ["O", "8h", 0.2382, 0.2382, 0]]}}, "notes_on_the_results": {"notes": ["Through its 4 O, Mn shares corners with 4 Np. Through its 6 O, Np shares corners with 4 Mn. That count leaves out Cs.", "Occupations of the d and f shells' natural orbitals, out of 1 for each spin, with U = 1.7 eV on Mn and 1 eV on Np: Mn, majority 0.99 × 2, 0.98, 0.96, 0.49 and minority 0.28, 0.12, 0.10 × 2, 0.05; Np, 0.54, 0.29, 0.28, 0.26, 0.23, 0.21, 0.00 in both spins.", "The electrons with a U may settle in several states, and this is the lowest that a search found in this cell."]}, "run_times": {"relaxation_and_ground_state": ["The learned potential PET-OMat, first guess at the structure, which DFT may not use (10 atoms): 8 s on 4 vCPUs (AMD EPYC).", "r²SCAN+U single point, 12 runs (spin-polarised): from 12 s (10 atoms, 75 k-points) to 94 s (10 atoms, 256 k-points) on 4 vCPUs (Intel Xeon), summing to 7.0 min.", "r²SCAN+U single point, 3 runs (spin-polarised): from 22 s (10 atoms, 75 k-points) to 32 s (20 atoms, 128 k-points) on 16 vCPUs (Intel Xeon), summing to 76 s.", "r²SCAN+U search for the lowest filling of the orbitals, 2 runs (spin-polarised, light settings): 13 s (20 atoms, 8 k-points) and 2.1 min (10 atoms, 16 k-points) on 4 vCPUs (Intel Xeon).", "r²SCAN+U relaxation (10 atoms, 75 k-points, spin-polarised, 7 steps): 2.4 min on 4 vCPUs (Intel Xeon).", "r²SCAN+U relaxation (10 atoms, 5×5×5 k-mesh, spin-polarised, 2 steps): 16 s on 16 vCPUs (Intel Xeon).", "r²SCAN+U single point with band energies, 3 runs (20 atoms, spin-polarised): from 9 s (36 k-points, bands at 11 k-points) to 37 s (128 k-points, bands at 76 k-points) on 16 vCPUs, summing to 75 s.", "r²SCAN+U+SOC single point with band energies, 2 runs (20 atoms, 36 k-points): 1.8 min (bands at 11 k-points) and 16 min (with a search for the band edges over many further k-points) on 16 vCPUs (Intel Xeon).", "Together these used 6.3 vCPU-hours."]}}